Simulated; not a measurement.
{"formula": "C5H4BrClCuN", "space_group": "P2_1/c", "property": "relaxed structure and formation energy", "method": {"name": "r²SCAN+rVV10", "program": "dft", "known_error": "On molecular and organic crystals with hydrogen in our tests, none with a Hubbard U, it put 14 formation energies 0.1 eV per atom below their measured enthalpies, and made volumes 5% too small, on average. Its competing phases and elements may have used any of our builds. Put on one zero, their energies agreed within 0.13 meV per atom in nine of ten, but about one magnetic run in fifty ended in another state."}, "notes": ["The hull is built from a list of measured and predicted phases of these elements, in the same method. Most of those were relaxed by a learned potential and then loosely by DFT, which in a few left the potential's cell as it was.", "In our tests the cohesive energies of 22 transition metals missed by 0.4 eV per atom on average, and a compound carries its elements' errors in proportion.", "The formation energy leaves out zero-point energy, which matters with so much hydrogen.", "An organic compound can lie far above the hull and still keep, since its bonds change only over high barriers.", "The groups are judged by their atoms' distances, and leave out bonds to metals.", "A label such as H1 counts that element's sites, in the structure's order.", "Our list of phases has no other structure of this formula, so none was compared.", "r²SCAN binds monovalent Cu in halides too weakly against divalent Cu and the metal, by 0.3 to 0.5 eV for each Cu atom in our tests against measurement. So it makes the real CuCl, CuBr and CuI unstable, and halides with less Cu too stable.", "r²SCAN+rVV10 puts Cu's and Ag's filled d levels too high, so such a compound's gap is typically 0.6 to 1.1 eV too narrow, and can close."], "values": {"formation_energy_eV_per_atom": -0.094, "energy_above_hull_meV_per_atom": 286, "cohesive_energy_eV_per_atom": 4.68, "band_gap_eV": 1.59, "gap_is_direct": false, "least_direct_gap_eV": 1.85, "density_g_per_cm3": 2.57, "volume_Å3_per_atom": 12.77, "magnetic_order": "none", "covalent_groups_of_non_metals_per_formula_unit": {"C5H4ClN": 1}, "dimensions_of_bonding": 1, "is_polar": false, "nearest_neighbours_Å": {"H–C": 1.08, "N–C": 1.34, "C–C": 1.38, "C–Cl": 1.73, "N–Cu": 1.99, "Cu–Br": 2.46}, "neighbours": {"N": "2 C at 1.34 Å (118° apart) and 1 Cu at 1.99 Å", "H1, H2, H3 and H4": "1 C at 1.08 Å", "Cu": "1 N at 1.99 Å, 3 Br (1 at 2.46, 1 at 2.48 and 1 at 2.52 Å) and 2 Cu at 2.64 Å [CuNBr₃ tetrahedron, angles 99 to 117°]", "C1 and C3": "1 H at 1.08 Å, 1 N at 1.34 Å and 1 C at 1.38 to 1.39 Å (N–C–C 122 to 123°)", "C2": "2 C at 1.39 Å (120° apart) and 1 Cl at 1.73 Å", "C4 and C5": "1 H at 1.08 Å and 2 C at 1.38 to 1.39 Å (C–C–C 117 to 119°)", "Br": "3 Cu (1 at 2.46, 1 at 2.48 and 1 at 2.52 Å)", "Cl": "1 C at 1.73 Å"}, "lowest_mixture_of_other_formulas": [{"formula": "NH4Cl", "space_group": "P-43m", "share_of_atoms": 0.462, "formation_energy_eV_per_atom": -0.706, "structure_is_from": "the Materials Project"}, {"formula": "C", "share_of_atoms": 0.385}, {"formula": "Cu3Br4", "space_group": "P-43m", "share_of_atoms": 0.135, "formation_energy_eV_per_atom": -0.405, "structure_is_from": "OQMD"}, {"formula": "Cu", "share_of_atoms": 0.019}], "energy_above_that_mixture_meV_per_atom": 286}, "measured": ["Measured at 298 K: a = 8.744 Å, b = 3.930 Å, c = 21.177 Å and β = 103.09° (Liu et al., Journal of Materials Chemistry C, 2018; COD 7237535). The relaxed volume is 6.3% smaller. In the measured cell, the relaxed fractional coordinates put every atom but H within 0.18 Å of its measured place, and every H within 0.31 Å. A measured place of H is often rough, above all where it was found with X-rays, which hardly see H and put it too near the atom that it is bonded to.", "Measured: volume 13.63 Å³/atom (298 K, diffraction)."], "structure": {"cell": {"a": 8.698, "b": 3.774, "c": 20.708, "beta": 102.28}, "sites": [["N", "4e", 0.1947, 0.0638, 0.1591], ["H", "4e", 0.0419, 0.6547, 0.5783], ["H", "4e", 0.3635, 0.2724, 0.2346], ["H", "4e", 0.4154, 0.6888, 0.3241], ["H", "4e", 0.472, 0.0913, 0.9357], ["Cu", "4e", 0.026, 0.136, 0.2092], ["C", "4e", 0.1631, 0.5812, 0.5986], ["C", "4e", 0.2803, 0.6378, 0.5636], ["C", "4e", 0.344, 0.1567, 0.1856], ["C", "4e", 0.4348, 0.9545, 0.0907], ["C", "4e", 0.4659, 0.1071, 0.1531], ["Br", "4e", 0.1583, 0.1249, 0.3277], ["Cl", "4e", 0.2305, 0.68, 0.9852]], "relaxed_in": "r²SCAN+rVV10", "before_relaxation": {"source": "a measured one from the Crystallography Open Database", "space_group": "P2_1/c", "cell": {"a": 8.744, "b": 3.93, "c": 21.177, "beta": 103.09}, "sites": [["N", "4e", 0.1953, 0.0429, 0.1546], ["H", "4e", 0.0636, 0.6623, 0.5768], ["H", "4e", 0.3664, 0.2284, 0.2233], ["H", "4e", 0.4334, 0.6501, 0.3288], ["H", "4e", 0.4843, 0.0993, 0.9307], ["Cu", "4e", 0.022, 0.1062, 0.2031], ["C", "4e", 0.1658, 0.5973, 0.596], ["C", "4e", 0.2832, 0.6493, 0.5628], ["C", "4e", 0.3444, 0.1318, 0.1821], ["C", "4e", 0.4352, 0.9385, 0.0907], ["C", "4e", 0.465, 0.084, 0.1512], ["Br", "4e", 0.154, 0.0969, 0.3237], ["Cl", "4e", 0.2347, 0.6751, 0.9858]]}}, "notes_on_the_results": {"notes": ["DFT reaches this structure both by itself and after a learned potential has taken the relaxation's first steps. No distortion of lower symmetry was looked for, except any that an order of spins or orbitals brings, so the crystal may be unstable against one.", "Its volume ends 6% smaller than in the measured structure from which it began. The calculation leaves out thermal and zero-point expansion.", "Through its 1 N and 3 Br, Cu shares edges with 2 Cu, and corners with 2 Cu (Cu–Br–Cu 99°). That count leaves out C and Cl.", "The strongest bonds, judged by their lengths, form chains, and the shortest contact between those is H–H at 2.40 Å. Between atoms other than H it is Br–Cl at 3.39 Å.", "The formation energy is relative to N₂ molecules, H₂ molecules, fcc Cu, graphite, solid Br₂ and Cl₂ molecules.", "The relaxed crystal is itself among the listed phases, and the Materials Project or the COD lists a sample in its space group.", "No moments survive from a start with parallel spins.", "The band gap is indirect, from Γ to the zone-boundary point k = (0, 0.5, 0). The least direct gap lies at Γ. Here k is in the reciprocal axes of the conventional cell."]}, "run_times": {"relaxation_and_ground_state": ["The learned potential PET-MAD, first guess at the structure, which DFT may not use (52 atoms): 21 s on 4 vCPUs (AMD EPYC).", "r²SCAN+rVV10 single point, 2 runs (52 atoms, 18 k-points, spin-polarised): 15 to 16 s each on 16 vCPUs (AMD EPYC).", "r²SCAN+rVV10 relaxation, 4 runs (52 atoms): from 16 s (12 k-points, 5 steps) to 23 s (64 k-points, 2 steps) on 16 vCPUs (AMD EPYC), summing to 80 s.", "r²SCAN+rVV10 single point with band energies, 3 runs (52 atoms, 18 k-points): from 14 s (bands at 43 k-points) to 30 s (bands at 66 k-points) on 16 vCPUs (AMD EPYC), summing to 60 s.", "Together these used 47 vCPU-minutes."]}}